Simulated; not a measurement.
{"material": "Pd(111) on Sr-ended SrHfO₃(101) (orthorhombic perovskite structure)", "family": "metal films on oxides and halides", "design": {"metal": "Pd(111)", "substrate": "SrHfO3(101):Sr"}, "interface": "Pd(111) on Sr-ended SrHfO₃(101) (orthorhombic perovskite structure)", "metal_structure": "fcc", "model": "A clean film on a clean face, at 0 K. It is strained to a common cell with at least six of its atoms to a layer, and never to a smaller one or a multiple of that, even where the two lattices match, so it usually meets the face at many different sites. The work of adhesion is the work to part them, or twice the metal's surface energy if that is less. The contact angle follows from it by the Young–Dupré equation.", "method": "r²SCAN+rVV10 with PAW at 450 eV, in the DFT code. The learned potential PET-MAD searched for the face's reconstruction and the film's placing, and DFT relaxed the lowest that it found, with the ceramic's lower half held and the film's outer layers rigid. There is no dipole correction. Each material's crystal and surface energy, and an insulator's band edges, were calculated once beforehand, and aren't among this design's timed runs.", "check_against_measurements": {"summary": "The work of adhesion was compared with published wetting, mostly read at second hand (Harding 1970, Ogino 1973, Li 1992, Gladkikh 2015, and others). Nearly all is of liquid drops, whose works were divided by 0.78, the median ratio of the liquids' measured tensions to the calculated surface energies. On 46 pairs, changes were 0.73 J/m² off, against 0.84 for predicting none, but changes of substrate alone were no better than predicting none, and Fe, Co and Ni on silica came out about 1 J/m² too low. So the least change is supported only for a change of metal. A single contact angle, fitted to all pairs, does better, at 0.60. Pairs that reacted in the laboratory were left out, though some are allowed here, such as Ti on MgO. The angle was not scored, and the height and the barrier are unchecked. Three pairs that were found later, on Y₂O₃ and BaTiO₃, were missed by 0.4 to 0.6 J/m², and leave those figures nearly as they are. Only 16 of the listed crystals were compared, so the rest are unchecked, as are films of Sb, Bi and compounds.", "properties": {"work of adhesion": {"bar": "missed, with an error in a change of 0.73 J/m² where at most 0.45 was allowed, and 73% of signs right where 80% were needed", "least_change_taken_as_resolved": "0.8 J/m²"}}, "failed": {"a work of adhesion's change between two substrates": "an error in a change of 0.68 J/m², against a bar of 0.45 and 0.60 for predicting no change"}}, "warnings": ["This face's ending names its highest atoms, or an ionic crystal's highest cation, which needn't make up its whole outer plane."], "work_of_adhesion_J_per_m2": 1.14, "work_to_part_J_per_m2": 1.14, "work_to_part_before_sides_relax_J_per_m2": 1.45, "work_to_part_by_PET_MAD_J_per_m2": 0.84, "given_back_as_sides_relax_J_per_m2": {"film": 0.23, "ceramic": 0.08}, "contact_angle_degrees": 113, "metal_surface_energy_J_per_m2": 1.89, "ceramic_surface_energy_mean_of_both_faces_J_per_m2": 1.5, "first_layer_above_highest_ceramic_atom_angstrom": 2.39, "first_layer_to_nearest_ceramic_atom": {"Pd–O": {"least_angstrom": 2.15, "mean_angstrom": 2.95, "film_atoms": 21, "film_atoms_near_the_least": 7, "near_means_within_angstrom": 0.35}, "Pd–Hf": {"least_angstrom": 4.07, "mean_angstrom": 4.76, "film_atoms": 21, "film_atoms_near_the_least": 7, "near_means_within_angstrom": 0.35}, "Pd–Sr": {"least_angstrom": 2.87, "mean_angstrom": 3.12, "film_atoms": 21, "film_atoms_near_the_least": 14, "near_means_within_angstrom": 0.35}}, "in_the_top_angstrom_of_a_cell_of_the_bare_face": "4 O and 4 Sr", "area_angstrom2": 132.8, "film_principal_strains": [0.0236, -0.0581], "angle_as_laid_between_film_shortest_in_plane_bond_and_face_shortest_repeat_degrees": 0.0, "k_mesh": [3, 2, 1], "electron_barrier_with_HSE06_edges_eV": 3.27, "ceramic_HSE06_gap_on_its_mesh_eV": 5.88, "barrier_range_over_the_middle_atoms_eV": 0.43, "barrier_definition": "The bulk's HSE06 conduction edge, lined up on the electrostatic potential at the slab's middle atoms, less the slab's r²SCAN+rVV10 Fermi level. The range is the span of those atoms' line-ups. That span is between single sites of a thin, relaxed slab, and isn't the mean's error. In 173 test designs the innermost atoms alone moved the mean by at most about 0.25 eV.", "bulk_HSE06_and_r2SCAN_edges_seconds_on_16_CPUs": 79, "crystals": ["SrHfO₃ is indexed in Pnma, with a = 5.781 Å, b = 8.139 Å, c = 5.754 Å, as DFT relaxed it. It started from the Materials Project's entry mp-3378, which PET-MAD relaxed first."], "structure_relaxed_by_PET_MAD": {"cell_angstrom": [[0.0, 8.139, 0.0], [-16.313, 0.0, 0.0], [0.0, 0.0, 30.974]], "elements": ["O", "O", "O", "O", "O", "O", "O", "O", "Hf", "Hf", "Hf", "Hf", "Hf", "Hf", "Hf", "Hf", "O", "O", "O", "O", "O", "O", "O", "O", "Sr", "Sr", "Sr", "Sr", "O", "O", "O", "O", "O", "O", "O", "O", "Sr", "Sr", "Sr", "Sr", "O", "O", "O", "O", "O", "O", "O", "O", "Hf", "Hf", "Hf", "Hf", "Hf", "Hf", "Hf", "Hf", "O", "O", "O", "O", "O", "O", "O", "O", "Sr", "Sr", "Sr", "Sr", "O", "O", "O", "O", "O", "O", "O", "O", "Sr", "Sr", "Sr", "Sr", "O", "O", "O", "O", "O", "O", "O", "O", "Hf", "Hf", "Hf", "Hf", "Hf", "Hf", "Hf", "Hf", "O", "O", "O", "O", "O", "O", "O", "O", "Sr", "Sr", "Sr", "Sr", "O", "O", "O", "O", "O", "O", "O", "O", "Sr", "Sr", "Sr", "Sr", "Pd", "Pd", "Pd", "Pd", "Pd", "Pd", "Pd", "Pd", "Pd", "Pd", "Pd", "Pd", "Pd", "Pd", "Pd", "Pd", "Pd", "Pd", "Pd", "Pd", "Pd", "Pd", "Pd", "Pd", "Pd", "Pd", "Pd", "Pd", "Pd", "Pd", "Pd", "Pd", "Pd", "Pd", "Pd", "Pd", "Pd", "Pd", "Pd", "Pd", "Pd", "Pd", "Pd", "Pd", "Pd", "Pd", "Pd", "Pd", "Pd", "Pd", "Pd", "Pd", "Pd", "Pd", "Pd", "Pd", "Pd", "Pd", "Pd", "Pd", "Pd", "Pd", "Pd", "Pd", "Pd", "Pd", "Pd", "Pd", "Pd", "Pd", "Pd", "Pd", "Pd", "Pd", "Pd", "Pd", "Pd", "Pd", "Pd", "Pd", "Pd", "Pd", "Pd", "Pd"], "positions_angstrom": [[-6.122, 2.038, 5.5], [-14.279, 2.038, 5.5], [-4.033, 4.129, 5.71], [-12.189, 4.129, 5.71], [-4.033, 8.087, 5.711], [-12.189, 8.087, 5.711], [-1.865, 6.107, 5.634], [-10.022, 6.107, 5.634], [-6.05, 0.064, 5.914], [-14.206, 0.064, 5.914], [-2.015, 8.111, 5.94], [-10.172, 8.111, 5.94], [-2.015, 4.103, 5.939], [-10.172, 4.103, 5.939], [-6.05, 4.012, 5.914], [-14.206, 4.012, 5.914], [-2.011, 2.037, 6.118], [-10.167, 2.037, 6.118], [-8.111, 0.047, 6.132], [-16.268, 0.047, 6.132], [-8.111, 4.029, 6.132], [-16.268, 4.029, 6.132], [-6.13, 6.108, 6.062], [-14.287, 6.108, 6.062], [-4.105, 6.106, 7.646], [-12.262, 6.106, 7.646], [-16.299, 6.106, 7.68], [-8.143, 6.106, 7.68], [-5.843, 3.756, 7.849], [-13.999, 3.756, 7.849], [-5.844, 0.319, 7.849], [-14.0, 0.319, 7.849], [-2.254, 7.852, 7.866], [-10.41, 7.852, 7.866], [-2.255, 4.36, 7.866], [-10.411, 4.36, 7.866], [-8.049, 2.038, 7.774], [-16.205, 2.038, 7.774], [-3.907, 2.037, 7.86], [-12.064, 2.037, 7.86], [-1.764, 2.035, 9.518], [-9.921, 2.035, 9.518], [-8.105, 4.385, 9.659], [-16.262, 4.385, 9.659], [-8.106, 7.824, 9.66], [-16.262, 7.824, 9.66], [-5.722, 6.105, 9.631], [-13.878, 6.105, 9.631], [-1.977, 0.008, 9.923], [-10.134, 0.008, 9.923], [-6.075, 0.005, 9.916], [-14.231, 0.005, 9.916], [-6.074, 4.066, 9.916], [-14.231, 4.066, 9.916], [-1.978, 4.063, 9.923], [-10.134, 4.063, 9.923], [-6.416, 2.035, 10.115], [-14.573, 2.035, 10.115], [-4.029, 0.302, 10.154], [-12.185, 0.302, 10.154], [-4.029, 3.768, 10.154], [-12.185, 3.768, 10.154], [-2.215, 6.104, 10.237], [-10.372, 6.104, 10.237], [0.002, 6.11, 11.83], [-8.161, 6.099, 11.825], [-4.156, 6.1, 11.829], [-12.266, 6.106, 11.89], [-1.718, 3.746, 11.935], [-9.935, 3.768, 11.949], [-1.71, 0.298, 11.924], [-9.914, 0.334, 11.956], [-6.312, 7.849, 11.929], [-14.428, 7.888, 11.954], [-6.314, 4.367, 11.903], [-14.438, 4.317, 11.958], [-3.89, 2.026, 11.995], [-12.069, 2.046, 12.03], [-8.021, 2.052, 12.058], [-16.181, 2.024, 12.084], [-5.792, 2.023, 13.639], [-13.931, 2.038, 13.826], [-4.009, 4.345, 13.672], [-12.174, 4.403, 13.826], [-4.011, 7.843, 13.664], [-12.165, 7.832, 13.83], [-1.63, 6.08, 13.718], [-9.795, 6.133, 13.723], [-6.038, 8.14, 14.003], [-14.225, 8.114, 14.047], [-6.05, 4.067, 13.991], [-14.228, 4.096, 14.057], [-1.999, -0.026, 14.021], [-10.115, 0.029, 14.047], [-1.997, 4.061, 14.005], [-10.124, 4.09, 14.057], [-2.286, 2.019, 14.173], [-10.503, 2.058, 14.246], [-8.069, 0.339, 14.208], [-16.255, 0.314, 14.191], [-8.092, 3.742, 14.122], [-16.263, 3.749, 14.229], [-6.292, 6.107, 14.23], [-14.534, 6.107, 14.217], [-4.132, 6.095, 15.812], [-12.173, 6.109, 15.877], [-0.177, 6.094, 15.868], [-8.184, 6.124, 15.865], [-5.854, 3.777, 15.954], [-14.039, 3.962, 16.096], [-5.717, 0.198, 16.03], [-14.059, 0.124, 16.091], [-2.195, 7.772, 15.995], [-10.18, 7.862, 16.068], [-2.267, 4.304, 16.03], [-10.15, 4.482, 16.055], [-7.881, 2.109, 16.016], [-16.202, 2.006, 16.01], [-4.03, 2.067, 15.932], [-12.278, 2.042, 16.029], [-5.226, 8.213, 18.209], [-5.14, 2.825, 18.664], [-7.47, 1.214, 18.798], [-5.146, 5.506, 18.64], [-7.49, 3.964, 18.699], [-9.804, 2.354, 18.675], [-12.098, 0.813, 18.784], [-7.517, 6.668, 18.736], [-9.907, 5.009, 18.283], [-12.146, 3.556, 18.751], [-14.418, 2.033, 18.746], [-16.716, 0.488, 18.738], [-9.86, 7.793, 18.162], [-12.234, 6.251, 18.794], [-14.453, 4.681, 18.102], [-16.75, 3.234, 18.736], [-2.724, 1.732, 18.669], [-14.411, 7.544, 18.079], [-16.783, 5.914, 18.745], [-2.717, 4.417, 18.172], [-2.735, 7.217, 18.387], [-3.474, 8.474, 20.853], [-3.46, 3.108, 20.878], [-5.772, 1.51, 20.934], [-3.428, 5.792, 20.739], [-5.801, 4.242, 20.981], [-8.137, 2.652, 20.995], [-10.454, 1.095, 20.948], [-5.768, 6.969, 20.881], [-8.149, 5.357, 20.971], [-10.447, 3.856, 20.907], [-12.795, 2.265, 21.019], [-15.117, 0.721, 20.96], [-8.149, 8.06, 21.003], [-10.415, 6.56, 20.73], [-12.789, 4.966, 21.027], [-15.105, 3.516, 20.911], [-17.456, 1.893, 20.996], [-12.785, 7.687, 21.023], [-15.004, 6.214, 20.613], [-17.46, 4.609, 20.993], [-17.437, 7.304, 20.996], [-1.907, 0.571, 23.228], [-1.907, 3.284, 23.228], [-4.237, 1.734, 23.228], [-1.907, 5.997, 23.228], [-4.237, 4.447, 23.228], [-6.567, 2.896, 23.228], [-8.898, 1.346, 23.228], [-4.237, 7.16, 23.228], [-6.567, 5.61, 23.228], [-8.898, 4.059, 23.228], [-11.228, 2.509, 23.228], [-13.558, 0.958, 23.228], [-6.567, 8.323, 23.228], [-8.898, 6.772, 23.228], [-11.228, 5.222, 23.228], [-13.558, 3.672, 23.228], [-15.889, 2.121, 23.228], [-11.228, 7.935, 23.228], [-13.558, 6.385, 23.228], [-15.889, 4.834, 23.228], [-15.889, 7.547, 23.228], [-5.014, 8.452, 25.474], [-5.014, 3.026, 25.474], [-7.344, 1.475, 25.474], [-5.014, 5.739, 25.474], [-7.344, 4.188, 25.474], [-9.675, 2.638, 25.474], [-12.005, 1.088, 25.474], [-7.344, 6.901, 25.474], [-9.675, 5.351, 25.474], [-12.005, 3.801, 25.474], [-14.335, 2.25, 25.474], [-16.666, 0.7, 25.474], [-9.675, 8.064, 25.474], [-12.005, 6.514, 25.474], [-14.335, 4.964, 25.474], [-16.666, 3.413, 25.474], [-2.683, 1.863, 25.474], [-14.335, 7.677, 25.474], [-16.666, 6.126, 25.474], [-2.683, 4.576, 25.474], [-2.683, 7.289, 25.474]]}, "structure_relaxed_by_DFT": {"cell_angstrom": [[0.0, 8.139, 0.0], [-16.313, 0.0, 0.0], [0.0, 0.0, 30.974]], "elements": ["O", "O", "O", "O", "O", "O", "O", "O", "Hf", "Hf", "Hf", "Hf", "Hf", "Hf", "Hf", "Hf", "O", "O", "O", "O", "O", "O", "O", "O", "Sr", "Sr", "Sr", "Sr", "O", "O", "O", "O", "O", "O", "O", "O", "Sr", "Sr", "Sr", "Sr", "O", "O", "O", "O", "O", "O", "O", "O", "Hf", "Hf", "Hf", "Hf", "Hf", "Hf", "Hf", "Hf", "O", "O", "O", "O", "O", "O", "O", "O", "Sr", "Sr", "Sr", "Sr", "O", "O", "O", "O", "O", "O", "O", "O", "Sr", "Sr", "Sr", "Sr", "O", "O", "O", "O", "O", "O", "O", "O", "Hf", "Hf", "Hf", "Hf", "Hf", "Hf", "Hf", "Hf", "O", "O", "O", "O", "O", "O", "O", "O", "Sr", "Sr", "Sr", "Sr", "O", "O", "O", "O", "O", "O", "O", "O", "Sr", "Sr", "Sr", "Sr", "Pd", "Pd", "Pd", "Pd", "Pd", "Pd", "Pd", "Pd", "Pd", "Pd", "Pd", "Pd", "Pd", "Pd", "Pd", "Pd", "Pd", "Pd", "Pd", "Pd", "Pd", "Pd", "Pd", "Pd", "Pd", "Pd", "Pd", "Pd", "Pd", "Pd", "Pd", "Pd", "Pd", "Pd", "Pd", "Pd", "Pd", "Pd", "Pd", "Pd", "Pd", "Pd", "Pd", "Pd", "Pd", "Pd", "Pd", "Pd", "Pd", "Pd", "Pd", "Pd", "Pd", "Pd", "Pd", "Pd", "Pd", "Pd", "Pd", "Pd", "Pd", "Pd", "Pd", "Pd", "Pd", "Pd", "Pd", "Pd", "Pd", "Pd", "Pd", "Pd", "Pd", "Pd", "Pd", "Pd", "Pd", "Pd", "Pd", "Pd", "Pd", "Pd", "Pd", "Pd"], "positions_angstrom": [[-6.122, 2.038, 5.5], [-14.279, 2.038, 5.5], [-4.033, 4.129, 5.71], [-12.189, 4.129, 5.71], [-4.033, 8.087, 5.711], [-12.189, 8.087, 5.711], [-1.865, 6.107, 5.634], [-10.022, 6.107, 5.634], [-6.05, 0.064, 5.914], [-14.206, 0.064, 5.914], [-2.015, 8.111, 5.94], [-10.172, 8.111, 5.94], [-2.015, 4.103, 5.939], [-10.172, 4.103, 5.939], [-6.05, 4.012, 5.914], [-14.206, 4.012, 5.914], [-2.011, 2.037, 6.118], [-10.167, 2.037, 6.118], [-8.111, 0.047, 6.132], [-16.268, 0.047, 6.132], [-8.111, 4.029, 6.132], [-16.268, 4.029, 6.132], [-6.13, 6.108, 6.062], [-14.287, 6.108, 6.062], [-4.105, 6.106, 7.646], [-12.262, 6.106, 7.646], [-16.299, 6.106, 7.68], [-8.143, 6.106, 7.68], [-5.843, 3.756, 7.849], [-13.999, 3.756, 7.849], [-5.844, 0.319, 7.849], [-14.0, 0.319, 7.849], [-2.254, 7.852, 7.866], [-10.41, 7.852, 7.866], [-2.255, 4.36, 7.866], [-10.411, 4.36, 7.866], [-8.049, 2.038, 7.774], [-16.205, 2.038, 7.774], [-3.907, 2.037, 7.86], [-12.064, 2.037, 7.86], [-1.764, 2.035, 9.518], [-9.921, 2.035, 9.518], [-8.105, 4.385, 9.659], [-16.262, 4.385, 9.659], [-8.106, 7.824, 9.66], [-16.262, 7.824, 9.66], [-5.722, 6.105, 9.631], [-13.878, 6.105, 9.631], [-1.977, 0.008, 9.923], [-10.134, 0.008, 9.923], [-6.075, 0.005, 9.916], [-14.231, 0.005, 9.916], [-6.074, 4.066, 9.916], [-14.231, 4.066, 9.916], [-1.978, 4.063, 9.923], [-10.134, 4.063, 9.923], [-6.416, 2.035, 10.115], [-14.573, 2.035, 10.115], [-4.029, 0.302, 10.154], [-12.185, 0.302, 10.154], [-4.029, 3.768, 10.154], [-12.185, 3.768, 10.154], [-2.215, 6.104, 10.237], [-10.372, 6.104, 10.237], [-0.018, 6.108, 11.789], [-8.168, 6.103, 11.788], [-4.159, 6.1, 11.806], [-12.271, 6.105, 11.854], [-1.725, 3.734, 11.941], [-9.938, 3.757, 11.95], [-1.718, 0.296, 11.944], [-9.915, 0.337, 11.956], [-6.311, 7.847, 11.932], [-14.444, 7.876, 11.959], [-6.318, 4.371, 11.908], [-14.445, 4.334, 11.96], [-3.896, 2.024, 11.974], [-12.072, 2.042, 12.003], [-8.027, 2.045, 12.025], [-16.184, 2.021, 12.052], [-5.794, 2.024, 13.646], [-13.966, 2.035, 13.809], [-4.018, 4.342, 13.68], [-12.177, 4.379, 13.815], [-4.013, 7.833, 13.673], [-12.168, 7.844, 13.813], [-1.644, 6.079, 13.706], [-9.808, 6.125, 13.706], [-6.042, 8.137, 13.983], [-14.223, 8.108, 14.02], [-6.06, 4.069, 13.963], [-14.227, 4.1, 14.023], [-2.005, -0.03, 14.006], [-10.117, 0.023, 14.015], [-2.0, 4.058, 13.984], [-10.126, 4.084, 14.018], [-2.27, 2.011, 14.186], [-10.478, 2.052, 14.236], [-8.072, 0.318, 14.196], [-16.26, 0.264, 14.219], [-8.095, 3.754, 14.111], [-16.263, 3.786, 14.224], [-6.296, 6.104, 14.23], [-14.483, 6.105, 14.267], [-4.158, 6.077, 15.746], [-12.171, 6.109, 15.817], [-0.17, 6.092, 15.804], [-8.212, 6.111, 15.804], [-5.882, 3.773, 15.948], [-14.039, 3.9, 16.084], [-5.722, 0.219, 16.017], [-14.033, 0.182, 16.08], [-2.232, 7.725, 16.014], [-10.202, 7.841, 16.048], [-2.282, 4.318, 16.014], [-10.17, 4.476, 16.036], [-7.893, 2.095, 15.942], [-16.112, 2.023, 15.946], [-4.048, 2.086, 15.884], [-12.258, 2.045, 15.952], [-5.18, 8.199, 18.209], [-5.118, 2.816, 18.602], [-7.447, 1.21, 18.689], [-5.145, 5.49, 18.548], [-7.453, 3.952, 18.566], [-9.786, 2.36, 18.567], [-12.089, 0.832, 18.677], [-7.477, 6.663, 18.639], [-9.863, 5.02, 18.266], [-12.118, 3.566, 18.654], [-14.406, 2.036, 18.651], [-16.701, 0.514, 18.623], [-9.831, 7.79, 18.162], [-12.179, 6.27, 18.707], [-14.431, 4.704, 18.079], [-16.73, 3.247, 18.645], [-2.713, 1.741, 18.595], [-14.4, 7.524, 18.048], [-16.773, 5.928, 18.653], [-2.716, 4.433, 18.149], [-2.684, 7.247, 18.194], [-3.476, 8.469, 20.724], [-3.448, 3.124, 20.786], [-5.769, 1.51, 20.837], [-3.406, 5.804, 20.554], [-5.794, 4.246, 20.88], [-8.126, 2.658, 20.863], [-10.444, 1.098, 20.833], [-5.761, 6.965, 20.789], [-8.145, 5.348, 20.837], [-10.439, 3.847, 20.817], [-12.788, 2.269, 20.899], [-15.113, 0.717, 20.851], [-8.148, 8.061, 20.875], [-10.415, 6.552, 20.679], [-12.787, 4.967, 20.908], [-15.096, 3.516, 20.817], [-17.448, 1.898, 20.88], [-12.791, 7.698, 20.903], [-15.0, 6.205, 20.502], [-17.453, 4.616, 20.889], [-17.444, 7.32, 20.872], [-1.904, 0.592, 23.104], [-1.904, 3.305, 23.104], [-4.234, 1.755, 23.104], [-1.904, 6.018, 23.104], [-4.234, 4.468, 23.104], [-6.565, 2.918, 23.104], [-8.895, 1.367, 23.104], [-4.234, 7.181, 23.104], [-6.565, 5.631, 23.104], [-8.895, 4.08, 23.104], [-11.225, 2.53, 23.104], [-13.556, 0.98, 23.104], [-6.565, 8.344, 23.104], [-8.895, 6.794, 23.104], [-11.225, 5.243, 23.104], [-13.556, 3.693, 23.104], [-15.886, 2.142, 23.104], [-11.225, 7.956, 23.104], [-13.556, 6.406, 23.104], [-15.886, 4.856, 23.104], [-15.886, 7.569, 23.104], [-5.011, 8.473, 25.351], [-5.011, 3.047, 25.351], [-7.341, 1.496, 25.351], [-5.011, 5.76, 25.351], [-7.341, 4.21, 25.351], [-9.672, 2.659, 25.351], [-12.002, 1.109, 25.351], [-7.341, 6.923, 25.351], [-9.672, 5.372, 25.351], [-12.002, 3.822, 25.351], [-14.332, 2.272, 25.351], [-16.663, 0.721, 25.351], [-9.672, 8.085, 25.351], [-12.002, 6.535, 25.351], [-14.332, 4.985, 25.351], [-16.663, 3.434, 25.351], [-2.681, 1.884, 25.351], [-14.332, 7.698, 25.351], [-16.663, 6.147, 25.351], [-2.681, 4.597, 25.351], [-2.681, 7.31, 25.351]]}, "run_times": ["search of a film's placings with PET-MAD (204 atoms): 273 s on 16 vCPUs (AMD EPYC).", "r²SCAN+rVV10 relaxation of a slab, 5 runs (84 to 204 atoms): 87 to 1,791 s each on 16 vCPUs (AMD EPYC, Intel Xeon).", "r²SCAN+rVV10 levels of a slab (204 atoms): 346 s on 16 vCPUs (Intel Xeon)."]}